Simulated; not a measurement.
{"formula": "YFe12", "space_group": "I4/mmm", "property": "magnetic moments under pressure", "method": {"name": "r²SCAN, from cells of slightly less and more volume with the shape and atoms relaxed, at 0 K", "program": "dft", "known_error": "In our tests of r²SCAN on three strongly magnetic metals, the net moment's fall with pressure was within 12% of the measured one in two of them, but three times too small in YFe₂, and in 29 crystals whose d ln m/d ln V was 1 or more, another meta-GGA found no magnetic order in half, and typically differed by a factor of two in the rest."}, "notes": ["The remaining notes are on the crystal's structure and ground state.", "r²SCAN puts the magnetic metals Cr, Fe and Co too low in energy beside many of their compounds, so one that has been made can seem unstable, most of all where that element is among its competing phases.", "r²SCAN can give a metal moments that are too large, or that the real one lacks, and can choose the wrong order."], "values": {"log_moment_slope_with_log_volume": 0.57, "hydrostatic_bulk_modulus_GPa": 135}, "structure": {"cell": {"a": 8.47, "c": 4.78}, "sites": [["Y", "2a", 0, 0, 0], ["Fe", "8f", 0.25, 0.25, 0.25], ["Fe", "8i", 0.3583, 0, 0], ["Fe", "8j", 0.2729, 0.5, 0]], "relaxed_in": "r²SCAN", "starting_structure": "a calculated one from the Materials Project"}, "ground_state": {"method": "r²SCAN", "program": "dft", "energy_above_hull_meV_per_atom": 33, "magnetic_order": "ferromagnetic"}, "notes_on_the_results": {"notes": ["With 2% less and more volume (steps of 0.02 in ln V), and the shape and atoms relaxed, in the same magnetic order, the pressure changes by +2.83 and −2.58 GPa, which is a bulk modulus of 135 GPa. Each 1% of volume changes a by 0.35% and c by 0.31%.", "The integral of the spin density's size, which is 2.78 μB per atom, changes by −1.08% when squeezed and by +1.21% when stretched, so d ln m/d ln V is 0.57. The net moment changes by −0.290 and +0.322 μB per formula unit."]}, "run_times": {"this_property": ["r²SCAN relaxation in a fixed cell, 7 runs (13 atoms, 648 k-points, spin-polarised): from 21 s (4 steps) to 56 s (3 steps) on 16 vCPUs, summing to 5.0 min."]}}